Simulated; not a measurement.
{"formula": "C12H34N2Nd2O26P4", "space_group": "P-1", "property": "Bader charges", "method": {"name": "r²SCAN+rVV10, with Bader's analysis of the density", "program": "our DFT code", "known_error": "In our tests on ten compounds of lanthanides with 4f in the core, our DFT code's charge on the lanthanide was 0.03 to 0.08 e higher than VASP's, and no other element's differed by more."}, "notes": ["Sites are numbered by element in the order of the structure's list, and are given only where an element's atoms differ by 0.05 e or more.", "A Bader charge is not an oxidation state: in a salt it's usually smaller, and in an alloy it also counts how the atoms share the space.", "Our own script averages the atoms' charges, and gives any maximum of the density on a bond between two like atoms of a non-metal or metalloid to those atoms.", "The remaining notes are on the crystal's structure and ground state.", "Nd is calculated as trivalent, with its 4f electrons held in the core, so their moment and levels are left out. Its PAW file is pslibrary's, regenerated with an added f projector that was set by agreement with VASP.", "The gap in r²SCAN+rVV10 is usually too narrow, but the 4f levels that are left out, above all Pr's and Tb's, can really lie inside a wide gap, and make the real one narrower still."], "values": {"mean_charges_e": {"N": -1.07, "H": 0.37, "Nd": 2.37, "C": 0.51, "P": 3.69, "O": -1.39}, "charges_of_unlike_sites_e": {"H1": 0.1, "H2": 0.11, "H3": 0.1, "H4": 0.52, "H5": 0.67, "H6": 0.63, "H7": 0.13, "H8": 0.04, "H9": 0.65, "H10": 0.63, "H11": 0.02, "H12": 0.63, "H13": 0.64, "H14": 0.06, "H15": 0.67, "H16": 0.07, "H17": 0.63, "C1": 1.76, "C2": 1.75, "C3": -0.37, "C4": -0.37, "C5": 0.27, "C6": 0.03, "O1": -1.27, "O2": -1.28, "O3": -1.26, "O4": -1.54, "O5": -1.55, "O6": -1.28, "O7": -1.55, "O8": -1.49, "O9": -1.25, "O10": -1.28, "O11": -1.48, "O12": -1.54, "O13": -1.27}, "mean_basin_volumes_Å3": {"N": 8.6, "H": 3.7, "Nd": 15.8, "C": 7.5, "P": 3.4, "O": 17.6}}, "structure": {"cell": {"a": 9.352, "b": 9.659, "c": 9.68, "alpha": 106.56, "beta": 98.91, "gamma": 110.54}, "sites": [["N", "2i", 0.2413, 0.3333, 0.1877], ["H", "2i", 0.0476, 0.1125, 0.1208], ["H", "2i", 0.1122, 0.2387, 0.9605], ["H", "2i", 0.1586, 0.1879, 0.3088], ["H", "2i", 0.1724, 0.3901, 0.2318], ["H", "2i", 0.2571, 0.9034, 0.9126], ["H", "2i", 0.2366, 0.6641, 0.8197], ["H", "2i", 0.3186, 0.2914, -0.0088], ["H", "2i", 0.3264, 0.4717, 0.4869], ["H", "2i", 0.3514, 0.0678, 0.6635], ["H", "2i", 0.383, 0.7961, 0.8008], ["H", "2i", 0.3994, 0.3233, 0.4548], ["H", "2i", 0.4348, 0.8246, 0.5608], ["H", "2i", 0.441, 0.8263, 0.399], ["H", "2i", 0.4373, 0.5519, 0.2862], ["H", "2i", 0.4757, 0.724, 0.1304], ["H", "2i", 0.486, 0.386, 0.2414], ["H", "2i", 0.4942, 0.0399, 0.7472], ["Nd", "2i", 0.0901, 0.7267, 0.316], ["C", "2i", 0.0313, 0.4436, 0.4529], ["C", "2i", 0.0831, 0.0414, 0.5586], ["C", "2i", 0.1692, 0.1713, 0.1951], ["C", "2i", 0.2302, 0.3284, 0.0304], ["C", "2i", 0.4074, 0.4334, 0.2895], ["C", "2i", 0.4184, 0.4394, 0.4488], ["P", "2i", 0.2486, 0.5174, 0.0138], ["P", "2i", 0.2641, 0.0349, 0.148], ["O", "2i", 0.0304, 0.3285, 0.4873], ["O", "2i", 0.0807, 0.4796, 0.3489], ["O", "2i", 0.1069, 0.1544, 0.6738], ["O", "2i", 0.1606, 0.4767, 0.853], ["O", "2i", 0.1591, 0.8913, 0.1738], ["O", "2i", 0.183, 0.9861, 0.5262], ["O", "2i", 0.1896, 0.5948, 0.1358], ["O", "2i", 0.246, 1.0018, 0.9767], ["O", "2i", 0.2718, 0.7641, 0.8021], ["O", "2i", 0.369, 0.7909, 0.4588], ["O", "2i", 0.4291, 0.6229, 0.0385], ["O", "2i", 0.4372, 0.1087, 0.2396], ["O", "2i", 0.4638, 0.1214, 0.7271]], "relaxed_in": "r²SCAN+rVV10", "starting_structure": "a measured one from the Crystallography Open Database"}, "ground_state": {"method": "r²SCAN+rVV10", "program": "our DFT code", "energy_above_hull_meV_per_atom": 138, "magnetic_order_without_4f_moments": "none"}, "notes_on_the_results": {"notes": ["The basins leave out 2% of the cell, where the density is under 0.001 electrons per bohr³."]}, "run_times": {"this_property": ["Our DFT code, r²SCAN+rVV10 single point with Bader charges (80 atoms, 4×4×4 k-mesh): 85 s on 16 vCPUs (AMD EPYC)."]}}